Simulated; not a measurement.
{"formula": "Ti4MoCu3", "space_group": "P4/mmm", "property": "relaxed structure and formation energy", "method": {"name": "r²SCAN", "program": "dft", "known_error": "On alloys and other crystals with few anions or none in our tests, it missed measured formation enthalpies by 0.05 eV per atom and volumes by 1.5% on average. Its competing phases and elements may have used any of our builds. Put on one zero, their energies agreed within 0.13 meV per atom in nine of ten, but about one magnetic run in fifty ended in another state."}, "notes": ["A learned potential took the relaxation's first steps, and DFT finished it. No distortion of lower symmetry was looked for, except any that an order of spins or orbitals brings, so the crystal may be unstable against one.", "The hull is built from a list of measured and predicted phases of these elements, in the same method. Most of those were relaxed by a learned potential and then loosely by DFT, which in a few left the potential's cell as it was.", "In our tests the cohesive energies of 22 transition metals missed by 0.4 eV per atom on average, and a compound carries its elements' errors in proportion.", "The states at the Fermi level are averaged over about 0.1 eV.", "A label such as Ti1 counts that element's sites, in the structure's order.", "The formation energy is relative to ω-Ti (lower in r²SCAN than its usual form), bcc Mo and fcc Cu.", "Our list of phases has no other structure of this formula, so none was compared.", "r²SCAN can give a metal moments that are too large, or that the real one lacks, and can choose the wrong order."], "structure": {"cell": {"a": 3.136, "c": 12.013}, "sites": [["Ti", "2g", 0, 0, 0.1242], ["Ti", "2g", 0, 0, 0.3777], ["Mo", "1c", 0.5, 0.5, 0], ["Cu", "1d", 0.5, 0.5, 0.5], ["Cu", "2h", 0.5, 0.5, 0.2507]], "relaxed_in": "r²SCAN", "before_relaxation": {"source": "a calculated one from the Alexandria database", "space_group": "P4/mmm", "cell": {"a": 3.155, "c": 12.092}, "sites": [["Ti", "2g", 0, 0, 0.1233], ["Ti", "2g", 0, 0, 0.377], ["Mo", "1c", 0.5, 0.5, 0], ["Cu", "1d", 0.5, 0.5, 0.5], ["Cu", "2h", 0.5, 0.5, 0.2519]]}}, "values": {"formation_energy_eV_per_atom": -0.098, "energy_above_hull_meV_per_atom": 45, "cohesive_energy_eV_per_atom": 4.6, "band_gap_eV": 0.0, "states_at_fermi_level_per_eV_per_atom": 0.67, "unenhanced_sommerfeld_coefficient_mJ_per_K2_per_mol_of_atoms": 1.58, "density_g_per_cm3": 6.72, "volume_Å3_per_atom": 14.76, "magnetic_order": "antiferromagnetic", "kind_of_order_is_decided_in_this_method": true, "net_moment_μB_per_formula_unit": 0.0, "dimensions_of_bonding": 3, "is_polar": false, "nearest_neighbours_Å": {"Ti–Cu": 2.66, "Ti–Mo": 2.67}, "neighbours": {"Ti1": "4 Mo at 2.67 Å, 4 Cu at 2.69 Å and 6 Ti (1 at 2.98, 1 at 3.04 and 4 at 3.14 Å)", "Ti2": "8 Cu (4 at 2.66 and 4 at 2.69 Å) and 6 Ti (1 at 2.94, 1 at 3.04 and 4 at 3.14 Å)", "Mo": "8 Ti at 2.67 Å, 2 Cu at 3.01 Å and 4 Mo at 3.14 Å", "Cu1": "8 Ti at 2.66 Å and 6 Cu (2 at 2.99 and 4 at 3.14 Å)", "Cu2": "8 Ti at 2.69 Å, 5 Cu (1 at 2.99 and 4 at 3.14 Å) and 1 Mo at 3.01 Å"}, "lowest_mixture_of_other_formulas": [{"formula": "Ti2MoCu2", "space_group": "I4/mmm", "share_of_atoms": 0.625, "formation_energy_eV_per_atom": -0.159, "structure_is_from": "our own calculations"}, {"formula": "Ti2Cu", "space_group": "I4/mmm", "share_of_atoms": 0.375, "formation_energy_eV_per_atom": -0.117, "structure_is_from": "the Materials Project"}], "energy_above_that_mixture_meV_per_atom": 45}, "run_times": {"relaxation_and_ground_state": ["The learned potential PET-MAD, first guess at the structure, which DFT may not use (8 atoms): 13 s on 4 vCPUs (AMD EPYC).", "r²SCAN single point, 11 runs: from 10 s (8 atoms, 256 k-points, light settings) to 79 s (16 atoms, 128 k-points, spin-polarised, light settings) on 4 vCPUs (Intel Xeon), summing to 6.8 min.", "r²SCAN single point, 6 runs (spin-polarised): from 13 s to 37 s (both of those: 16 atoms, 128 k-points, light settings) on 16 vCPUs (Intel Xeon), summing to 2.5 min.", "r²SCAN relaxation (8 atoms, 324 k-points, spin-polarised, 6 steps): 13 s on 16 vCPUs (Intel Xeon).", "r²SCAN single point (16 atoms, 128 k-points, spin-polarised, light settings): 57 s on 4 vCPUs (Intel Xeon).", "r²SCAN single point with band energies (16 atoms, 392 k-points, bands at 120 k-points, spin-polarised): 70 s on 16 vCPUs (Intel Xeon).", "Together these used 94 vCPU-minutes."]}}